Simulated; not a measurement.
{"formula": "Cs3ZnMn2Cl9", "space_group": "R3m", "property": "orbital make-up of the electronic states", "method": {"name": "r²SCAN+U+rVV10 (U = 1.7 eV on Mn), with Löwdin's projections of the states", "program": "our DFT code", "known_error": "In our tests on eleven compounds of Cr to Ni, VASP's U, which acts on other orbitals than our DFT code's, gave the d states 1 to 9 points more of the valence edge, in one made the lowest empty state another band's, and moved the d states' centre up by up to 0.4 eV and the anion's p down by up to 0.6 in the five where those were compared, while another choice of orbitals often changes a share by 10 to 60% of itself."}, "notes": ["Our DFT code projects the states on free atoms' orbitals, made orthogonal by Löwdin's method, and our own script averages over energy, so counts and shares are approximate.", "A shell's centre is the mean energy of the middle 80% of its filled states, over all its element's atoms, and its marks are the means around their 10% and 90% points. Its count includes its share of the bonds, so a formally empty shell has one too.", "In our tests against measurement (in arXiv:1505.05245 and arXiv:2007.11150), r²SCAN put the d states of Zn and Cd 1.6 to 3.2 eV too high.", "Energies are from the valence-band top, and states are counted down to −12 eV, or −17 for Cs 5p, Zn 3d and Cl 3p. A shell may have gaps between its marks, so its centre is a mean and needn't be a level. Weight in a distant band can pull a mark far out, and the centre too.", "The U lowers the filled states of the shell that it acts on and raises the empty ones, so these figures depend on its size.", "The shares of the highest filled and the lowest empty state are means over any states that are degenerate with them. Those within 0.3 eV can differ, since a flatter band nearby can outweigh that state.", "The empty d shell of Cs isn't projected on, so the other atoms' shares take in part of that weight.", "These states are calculated without spin–orbit coupling, which would split Cs 5p.", "The remaining notes are on the crystal's structure and ground state.", "In our tests on five chlorides and bromides, the gap in r²SCAN with a U was up to 1.5 eV too narrow.", "r²SCAN+U+rVV10 can choose the wrong magnetic order, or give one to a crystal that really has none."], "caution": "Some of these results are doubtful; see the notes after them.", "structure": {"cell": {"a": 7.188, "c": 26.944}, "sites": [["Cs", "3a", 0, 0, 0], ["Cs", "3a", 0, 0, 0.2206], ["Cs", "3a", 0, 0, 0.4405], ["Zn", "3a", 0, 0, 0.6056], ["Mn", "3a", 0, 0, 0.7205], ["Mn", "3a", 0, 0, 0.8368], ["Cl", "9b", 0.1604, 0.8396, 0.7778], ["Cl", "9b", 0.1636, 0.8364, 0.5545], ["Cl", "9b", 0.1752, 0.8248, 0.3283]], "relaxed_in": "r²SCAN+U+rVV10 (U = 1.7 eV on Mn)", "starting_structure": "a calculated one, made by putting other elements into a structure from the Materials Project or the Crystallography Open Database and relaxing it with the learned potential PET-OMat"}, "values": {"filled_shells": {"Cs 5p": {"electrons_per_atom": 6.0, "centre_eV": -6.64, "lower_mark_eV": -6.8, "upper_mark_eV": -6.2}, "Zn 3d": {"electrons_per_atom": 10.0, "centre_eV": -5.77, "lower_mark_eV": -5.9, "upper_mark_eV": -4.9}, "Mn 3d": {"electrons_per_atom": 5.2, "centre_eV": -2.79, "lower_mark_eV": -4.0, "upper_mark_eV": -0.6}, "Cl 3p": {"electrons_per_atom": 5.7, "centre_eV": -2.15, "lower_mark_eV": -4.1, "upper_mark_eV": -1.0}}, "shares_within_0.3_eV_of_the_valence_band_top_percent": {"Cl 3p": 63, "Mn 3d": 34, "the rest": 2}, "shares_within_0.3_eV_of_the_conduction_band_bottom_percent": {"Cl 3p": 15, "Mn 3d": 7, "the rest": 78}, "shares_of_the_highest_filled_state_percent": {"Cl 3p": 65, "Mn 3d": 34, "the rest": 1}, "shares_of_the_lowest_empty_state_percent": {"Cl 3p": 13, "the rest": 87}}, "ground_state": {"method": "r²SCAN+U+rVV10", "program": "our DFT code", "energy_above_hull_meV_per_atom": 8, "magnetic_order": "antiferromagnetic"}, "notes_on_the_results": {"notes": ["The highest energy at which Cs 5p holds most of the states is −6.51 eV, and the next band begins 0.50 eV above that.", "The rest of the states lies in shells that aren't named, such as most elements' outer s, or in no orbital, as between the atoms. At the conduction-band bottom it is so large that the named shells are a poor description. Most metals' empty p shells aren't projected on, so their neighbours' counts and shares take in part of that weight."]}, "run_times": {"this_property": ["Our DFT code, r²SCAN+U+rVV10 single point with density of states (30 atoms, 48 k-points, 405-point k-mesh for the density of states, spin-polarised): 9.9 min on 16 vCPUs (Intel Xeon)."]}}